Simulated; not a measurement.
{"formula": "Pt9Al2Sb", "space_group": "P4/mmm", "property": "plasma frequency and Fermi velocity", "method": {"name": "r²SCAN", "program": "The DFT code and BoltzTraP2 26.3.1", "known_error": "In our tests on 28 metals, its plasma frequencies missed the measured ones by 13% in the median and were mostly too high, most of all in the magnets Fe and FeSn, at 1.7 and 2.6 times the measured."}, "notes": ["BoltzTraP2 interpolated the bands from 126 irreducible k-points. The sums over the Fermi surface are at 300 K, without spin–orbit coupling. The plasma frequency is Drude's, unscreened. All electrons are taken to have one mean free path λ, which isn't calculated. Correlations that make electrons heavier are left out."], "values": {"plasma_frequency_eV": 2.39, "rms_fermi_velocity_1e5_m_per_s": 2.75, "resistivity_times_mean_free_path_1e-16_ohm_m2": 25.7, "lowest_plasma_frequency_eV": 2.03, "highest_plasma_frequency_eV": 2.56, "resistivity_times_mean_free_path_along_best_axis_1e-16_ohm_m2": 23.5, "resistivity_times_mean_free_path_along_worst_axis_1e-16_ohm_m2": 31.5}, "structure": {"cell": {"a": 3.939, "c": 11.865}, "sites": [["Pt", "1a", 0, 0, 0], ["Pt", "2e", 0, 0.5, 0.5], ["Pt", "2g", 0, 0, 0.3379], ["Pt", "4i", 0, 0.5, 0.1774], ["Al", "2h", 0.5, 0.5, 0.3426], ["Sb", "1c", 0.5, 0.5, 0]], "relaxed_in": "r²SCAN", "starting_structure": "a calculated one from the Alexandria database"}, "ground_state": {"method": "r²SCAN", "program": "dft", "energy_above_hull_meV_per_atom": 28, "magnetic_order": "none"}, "notes_on_the_results": {"notes": ["The plasma frequency is 2.56 eV in the ab plane and 2.03 along c, with a root mean square of 2.39. On their own k-mesh, these sums have 0.44 states per eV and atom at the Fermi level.", "The resistivity times λ is 23.5 × 10⁻¹⁶ Ω m² in the ab plane and 31.5 along c, with a harmonic mean of 25.7."]}, "run_times": {"this_property": ["r²SCAN single point with band energies (12 atoms, 256 k-points, bands at 56 k-points): 24 s on 4 vCPUs (AMD EPYC).", "r²SCAN single point with band energies, 2 runs (12 atoms, 256 k-points): 16 s (bands at 126 k-points) and 23 s (bands at 320 k-points) on 16 vCPUs (AMD EPYC).", "BoltzTraP2, band interpolation and Boltzmann transport, 2 runs (12 atoms, 8 bands): 4 s (56 irreducible k-points) and 4 s (126 irreducible k-points) on 4 vCPUs (AMD EPYC).", "Together these used 13 vCPU-minutes."]}}